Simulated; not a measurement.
{"formula": "Mg3VO4", "space_group": "Cmmm", "property": "band gap", "method": {"name": "HSE06, without phonons or spin–orbit coupling", "program": "dft", "known_error": "In our tests on seven magnetic oxides of Ti or V, HSE06's gap was 0.9 to 2.2 eV wider than the measured one."}, "notes": ["Whether the gap is direct is judged in the zone of the magnetic cell, which is twice as large as the crystal's primitive cell and folds its bands.", "Excitations within a partly filled d shell can absorb light far below this gap.", "The remaining notes are on the crystal's structure and ground state.", "r²SCAN+U can choose the wrong magnetic order, or give one to a crystal that really has none."], "caution": "The crystal's structure or ground state is in some doubt; see the notes after the results.", "structure": {"cell": {"a": 6.017, "b": 8.494, "c": 2.976}, "sites": [["Mg", "2a", 0, 0, 0], ["Mg", "4f", 0.25, 0.25, 0.5], ["V", "2b", 0.5, 0, 0], ["O", "4h", 0.2414, 0, 0.5], ["O", "4i", 0, 0.2467, 0]], "relaxed_in": "r²SCAN+U (U = 1 eV on V)", "starting_structure": "a calculated one from the Open Quantum Materials Database"}, "values": {"band_gap_eV": 3.18, "gap_type": "indirect", "least_direct_gap_eV": 3.25, "sizes_of_the_largest_moments_within_atomic_spheres_μB": {"V": 2.21}}, "ground_state": {"method": "r²SCAN+U", "program": "dft", "energy_above_hull_meV_per_atom": 6, "band_gap_eV": 2.5, "magnetic_order": "antiferromagnetic"}, "notes_on_the_results": {"notes": ["The remaining notes are on the crystal's structure and ground state.", "The lowest calculated mixture of competing phases rests on the fitted energy of V, with which that metal's compounds are usually off by 0.1 eV for each of its atoms, and seldom by over 0.3. Alloys and other metal-rich compounds of V are left out in r²SCAN+U, and one of them might lower the mixture."]}, "run_times": {"this_property": ["HSE06 single point with band energies (16 atoms, 48 k-points, bands at 1 k-point, spin-polarised): 60 s on 16 vCPUs (AMD EPYC)."]}}